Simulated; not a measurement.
{"formula": "LiTiMoO4", "space_group": "Cmcm", "property": "refractive index and optical absorption", "method": {"name": "r²SCAN+U by independent particles, moved to HSE06's gap, without excitons, local fields, phonons or spin–orbit coupling", "program": "our DFT code", "known_error": "We have no test on magnets, and in our tests on 54 other crystals with direct gaps over 1.2 eV, it missed the refractive index measured below the gap by 3% on average."}, "notes": ["In a magnet one shift for all transitions is crude, and those within an ion's own shell, which colour many such crystals, are missing.", "The onsets share the error of HSE06's gap. In our one test on a magnet of a 4d or 5d metal HSE06's gap was about 2 eV wider than the measured one, and in 44 magnetic insulators of 3d metals it missed by 0.7 eV on average.", "The remaining notes are on the crystal's structure and ground state.", "In r²SCAN+U, our DFT code puts Mo₂O₃, of which our lists have no measured sample, 0.2 eV per Mo below a mixture of Mo and MoO₂, with the metal at its fitted energy. VASP, whose U acts on other orbitals, puts it 0.1 eV above. So the energy of a reaction in which trivalent Mo changes its valence is unsure by a few tenths of an eV per Mo, which can bear on the energy above the hull.", "The gap in r²SCAN+U may be too narrow, but a U on Mo or W can also open a gap in a crystal that is really a metal.", "r²SCAN+U can choose the wrong magnetic order, or give one to a crystal that really has none."], "caution": "Some of these results are doubtful; see the notes after them.", "structure": {"cell": {"a": 5.828, "b": 8.914, "c": 6.231}, "sites": [["Li", "4c", 0, 0.3401, 0.25], ["Ti", "4c", 0, 0.6508, 0.25], ["Mo", "4a", 0, 0, 0], ["O", "8f", 0, 0.2358, 0.5155], ["O", "8g", 0.2444, 0.512, 0.25]], "relaxed_in": "r²SCAN+U (U = 1.4 eV on Ti and 2.7 eV on Mo)", "starting_structure": "a calculated one from the Alexandria database"}, "values": {"refractive_index_at_long_wavelengths": 2.19, "electronic_permittivity": 4.79, "refractive_index_at_589_nm": 2.3, "refractive_index_at_589_nm_by_polarisation": {"along a": 2.22, "along b": 2.37, "along c": 2.32}, "birefringence_at_long_wavelengths": 0.132, "birefringence_at_589_nm": 0.146, "abbe_number": 12, "onset_of_direct_absorption_at_1_per_μm_eV": 3.09, "onset_above_band_gap_eV": 0.15, "onset_of_direct_absorption_at_10_per_μm_eV": 3.22, "direct_absorption_at_589_nm_per_μm": 0, "efficiency_of_an_ideal_solar_cell_0.5_μm_thick_by_direct_absorption_percent": 3.6}, "ground_state": {"method": "r²SCAN+U", "program": "our DFT code", "energy_above_hull_meV_per_atom": 46, "magnetic_order": "antiferromagnetic"}, "notes_on_the_results": {"notes": ["Every transition is moved down by 0.12 eV, which makes the least direct gap 3.01 eV, as in HSE06. The band gap in HSE06 is 2.94 eV, and without phonons nothing is absorbed between the two.", "The transition across r²SCAN+U's least direct gap is weak: its Kane energy 2|p|²/m is 0.04 eV, as a mean over polarisations (0.13 along a, 0.00 along b and 0.00 along c). The first transition at that point whose mean Kane energy is 1 eV or more lies 2.62 eV higher.", "Some polarisation reaches 1 per μm at 3.04 eV, and at 3.12 eV all of them do, a spread of 0.08 eV. By axis, it is first reached at 3.04 eV along a, 3.11 eV along b and 3.12 eV along c.", "Up to 10 eV, the mean ε₂, smoothed by 0.1 eV, has peaks of 2.8 at 3.7 eV, 6.7 at 6.9 eV and 6.2 at 8.7 eV.", "Sunlight (AM1.5G) offers 2.2 mA/cm² above the band gap of 2.94 eV, of which a film 500 nm thick on a mirror, with no reflection at its front, absorbs 1.5 by direct transitions. With only the radiative loss of a perfect absorber with that gap, a film's efficiency would be 3.6%.", "HSE06 can hold up moments and open a false gap in a compound of a 4d or 5d metal that is really a metal, as many ruthenates and molybdates are.", "The remaining notes are on the crystal's structure and ground state.", "A U works against bonds between atoms of Mo or W, and favours moments in their place. In this crystal, atoms of Mo or W have moments, and their polyhedra share edges or faces. Not all such neighbours really bond. But if these do, their moments, their couplings and the gap may be false, and a form with shorter bonds may be more stable. An oxide may also seem much more stable than it is: of 36 with such moments, the U lowered the energy above the hull in 28, and by over 100 meV per atom in 11."]}, "run_times": {"this_property": ["Our DFT code, HSE06 single point with band energies (28 atoms, 24 k-points, bands at 5 k-points, spin-polarised): 57 s on 16 vCPUs (Intel Xeon).", "Our DFT code, PBEsol+U single point (28 atoms, 8 k-points, spin-polarised): 17 s on 4 vCPUs (Intel Xeon).", "Our DFT code, HSE06 single point (28 atoms, 24 k-points, spin-polarised): 31 s on 16 vCPUs (AMD EPYC).", "Our DFT code, r²SCAN+U single point with independent-particle optics (28 atoms, 120 k-points, 60-point k-mesh for the optics, 221 bands, k·p interpolation between the k-points, spin-polarised): 1.9 min on 16 vCPUs (Intel Xeon).", "Our DFT code, r²SCAN+U single point with independent-particle optics (28 atoms, 120 k-points, 1 k-point for the optics, 82 empty bands, spin-polarised): 82 s on 16 vCPUs (Intel Xeon).", "Together these used 78 vCPU-minutes."]}}